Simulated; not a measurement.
{"formula": "K2MnP2S6", "space_group": "P2_1/c", "property": "relaxed structure and formation energy", "method": {"name": "r²SCAN+rVV10", "program": "dft", "known_error": "On compounds with a large volume per atom in our tests, it missed measured formation enthalpies by 0.06 eV per atom and volumes by 1.7% on average. Its competing phases and elements may have used any of our builds. Put on one zero, their energies agreed within 0.13 meV per atom in nine of ten, but about one magnetic run in fifty ended in another state."}, "notes": ["The hull is built from a list of measured and predicted phases of these elements, in the same method. Most of those were relaxed by a learned potential and then loosely by DFT, which in a few left the potential's cell as it was.", "In our tests the cohesive energies of 22 transition metals missed by 0.4 eV per atom on average, and a compound carries its elements' errors in proportion.", "A label such as S1 counts that element's sites, in the structure's order.", "Our list of phases has no other structure of this formula, so none was compared.", "Its gap is called direct or indirect in the zone of the magnetic cell, which is twice as large as the crystal's primitive cell and folds its bands.", "Without a U, the gap in r²SCAN+rVV10 of a compound with moments on an open d shell can be several times too narrow.", "r²SCAN+rVV10 can choose the wrong magnetic order, or give one to a crystal that really has none."], "structure": {"cell": {"a": 6.158, "b": 12.076, "c": 8.488, "beta": 122.85}, "sites": [["K", "4e", 0.309, 0.1869, 0.5302], ["Mn", "2a", 0, 0, 0], ["P", "4e", 0.3476, 0.5364, 0.3634], ["S", "4e", 0.0645, 0.0791, 0.7427], ["S", "4e", 0.2145, 0.6701, 0.4305], ["S", "4e", 0.459, 0.0656, 0.263]], "relaxed_in": "r²SCAN+rVV10", "before_relaxation": {"source": "a calculated one from the Materials Project", "space_group": "P2_1/c", "cell": {"a": 6.194, "b": 12.332, "c": 8.849, "beta": 121.97}, "sites": [["K", "4e", 0.3088, 0.1828, 0.5294], ["Mn", "2a", 0, 0, 0], ["P", "4e", 0.3509, 0.5362, 0.3694], ["S", "4e", 0.0703, 0.0771, 0.7522], ["S", "4e", 0.2147, 0.6674, 0.4323], ["S", "4e", 0.4494, 0.0657, 0.2491]]}}, "values": {"formation_energy_eV_per_atom": -0.922, "energy_above_hull_meV_per_atom": 0, "cohesive_energy_eV_per_atom": 3.73, "band_gap_eV": 2.23, "gap_is_direct": false, "least_direct_gap_eV": 2.27, "density_g_per_cm3": 2.43, "volume_Å3_per_atom": 24.1, "magnetic_order": "antiferromagnetic", "kind_of_order_is_decided_in_this_method": true, "net_moment_μB_per_formula_unit": 0.0, "dimensions_of_bonding": 3, "is_polar": false, "nearest_neighbours_Å": {"P–S": 2.02, "Mn–S": 2.6, "K–S": 3.19}, "neighbours": {"K": "10 S at 3.19 to 3.90 Å [1 more S at 4.18 Å]", "Mn": "6 S (4 at 2.60 and 2 at 2.68 Å) [MnS₆ octahedron, angles 77 to 103°]", "P": "3 S (2 at 2.02 and 1 at 2.03 Å) and 1 P at 2.23 Å", "S1": "1 P at 2.02 Å, 1 Mn at 2.60 Å (P–S–Mn 79°) and 3 K (1 at 3.19, 1 at 3.50 and 1 at 3.90 Å)", "S2": "1 P at 2.03 Å, 1 Mn at 2.68 Å (P–S–Mn 77°) and 4 K at 3.26 to 3.88 Å", "S3": "1 P at 2.02 Å, 1 Mn at 2.60 Å (P–S–Mn 100°) and 3 K (1 at 3.23 and 2 at 3.42 Å)"}, "shortest_distances_of_other_pairs_Å": {"Mn–P": 2.97, "K–P": 3.79}, "lowest_mixture_of_other_formulas": [{"formula": "K4P2S6", "space_group": "P2_1/c", "share_of_atoms": 0.545, "formation_energy_eV_per_atom": -1.123, "structure_is_from": "the Materials Project"}, {"formula": "MnPS3", "space_group": "C2/m", "share_of_atoms": 0.455, "formation_energy_eV_per_atom": -0.671, "structure_is_from": "the Materials Project"}], "energy_above_that_mixture_meV_per_atom": -5}, "notes_on_the_results": {"notes": ["DFT reaches this structure both by itself and after a learned potential has taken the relaxation's first steps. No distortion of lower symmetry was looked for, except any that an order of spins or orbitals brings, so the crystal may be unstable against one.", "Through its 6 S, Mn shares edges with 2 P, and corners with 2 P. Through its 3 S, P shares an edge with 1 Mn, and a corner with 1 Mn. That count leaves out K.", "The formation energy is relative to bcc K, antiferromagnetic δ-Mn (lower in r²SCAN+rVV10 than its usual form), black P (measured enthalpies usually start from red P or else from white P, which lies higher) and orthorhombic S₈."]}, "run_times": {"relaxation_and_ground_state": ["The learned potential PET-OMat, first guess at the structure, which DFT may not use (22 atoms): 10 s on 4 vCPUs (Intel Xeon).", "r²SCAN+rVV10 single point, 15 runs (spin-polarised): from 7 s (22 atoms, 16 k-points, light settings) to 32 s (44 atoms, 45 k-points) on 16 vCPUs (AMD EPYC), summing to 3.9 min.", "r²SCAN+rVV10 single point (22 atoms, 12 k-points, spin-polarised, light settings): 15 s on 4 vCPUs (AMD EPYC).", "r²SCAN+rVV10 relaxation, 2 runs (22 atoms, spin-polarised): 18 s (12 k-points, 6 steps) and 29 s (18 k-points, 9 steps) on 16 vCPUs (AMD EPYC).", "r²SCAN+rVV10 single point with band energies, 3 runs (44 atoms, 45 k-points, spin-polarised): from 49 s (bands at 10 k-points) to 2.0 min (bands at 57 k-points) on 16 vCPUs (AMD EPYC), summing to 3.9 min.", "Together these used 2.3 vCPU-hours."]}}